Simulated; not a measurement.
{"formula": "NiRhIrPd", "space_group": "P4mm", "property": "electric field gradients and quadrupole couplings", "method": {"name": "r²SCAN", "program": "our DFT code", "known_error": "These runs use our DFT code's usual PAW data, as the ground state did."}, "notes": ["The gradients are for atoms at rest. Vzz is the tensor's principal value of largest size. A coupling is the size of eQVzz/h, for the isotope's tabulated quadrupole moment Q (Stone, IAEA, INDC(NDS)-0833, 2021).", "Spin–orbit coupling is left out, which can move the gradients at and beside Ir. In our tests it moved some heavy elements' by next to nothing, and Bi's in Bi₂Se₃ by over half.", "The gradients are those of the magnetic state, whose order, uneven filling of the orbitals or slight distortion can give a site a gradient or an asymmetry that the structure's symmetry forbids. Where it makes a site's atoms differ, the largest is given. An NQR line leaves out the hyperfine field of that order, which would split it.", "The remaining notes are on the crystal's structure and ground state.", "r²SCAN can give a metal moments that are too large, or that the real one lacks, and can choose the wrong order."], "caution": "Some of these results are doubtful; see the notes after them.", "structure": {"cell": {"a": 2.701, "c": 7.352}, "sites": [["Ni", "1a", 0, 0, 0], ["Rh", "1a", 0, 0, 0.4823], ["Ir", "1b", 0.5, 0.5, 0.2307], ["Pd", "1b", 0.5, 0.5, 0.7556]], "relaxed_in": "r²SCAN", "starting_structure": "a calculated one from the Alexandria database"}, "values": {"sites": {"Ni": {"Vzz_1e21_V_per_m2": 2.16, "asymmetry": 0.0, "isotope": "61Ni", "quadrupole_coupling_size_MHz": 8.47, "highest_NQR_line_MHz": 4.24}, "Rh": {"Vzz_1e21_V_per_m2": -1.5, "asymmetry": 0.0}, "Ir": {"Vzz_1e21_V_per_m2": 2.02, "asymmetry": 0.0, "Vzz_axis": "along c", "isotope": "191Ir", "quadrupole_coupling_size_MHz": 39.9, "highest_NQR_line_MHz": 20.0}, "Pd": {"Vzz_1e21_V_per_m2": 2.05, "asymmetry": 0.0, "isotope": "105Pd", "quadrupole_coupling_size_MHz": 32.7, "highest_NQR_line_MHz": 9.82}}}, "ground_state": {"method": "r²SCAN", "program": "our DFT code", "energy_above_hull_meV_per_atom": 51, "magnetic_order": "antiferromagnetic", "kind_of_order_is_decided_in_this_method": false}, "notes_on_the_results": {"notes": ["By Löwdin's projections in our DFT code, Ir's d orbitals hold 7.88 electrons, and dxy + dx²−y² − (dxz + dyz)/2 − dz² is −0.06, with z along the axis of Vzz. These counts move charge from anions to cations, so they compare only between sites with like neighbours, and to about 0.03 electron. A positive imbalance makes Vzz more positive, but uneven p orbitals, which aren't counted, often outweigh it.", "The gradient at Pd is what is left of large parts that cancel. In our repeats of gradients over 0.3 × 10²¹ V/m² that passed our other checks, our DFT code's and VASP's sizes differed by over a quarter at 3 of 36 sites of Pd.", "The gradient at Ir is less sure than the known error says.", "The gradient at Ni is less sure than the known error says. In our repeats of gradients over 0.3 × 10²¹ V/m² that passed our other checks, our DFT code's and VASP's sizes differed by over a quarter at 17 of 48 sites of Ni, against 4% of the sites of most other elements.", "At Ni, Rh and Pd, a coarser mesh of k-points may change the gradient by up to a quarter, or by 0.04 × 10²¹ V/m² where it is small.", "The remaining notes are on the crystal's structure and ground state.", "The magnetic order is undecided, since the lowest states are too close to rank with confidence."]}, "run_times": {"this_property": ["Our DFT code, r²SCAN single point with electric field gradients (8 atoms, 3,528 k-points, spin-polarised): 52 s on 16 vCPUs (Intel Xeon).", "Our DFT code, r²SCAN single point with electric field gradients on a coarser k-mesh as a check (8 atoms, 1,734 k-points, spin-polarised): 1.8 min on 4 vCPUs (Intel Xeon).", "Our DFT code, r²SCAN single point (8 atoms, 2,312 k-points, spin-polarised): 56 s on 16 vCPUs (AMD EPYC).", "Together these used 36 vCPU-minutes."]}}